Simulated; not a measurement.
{"fragment": "Co(acac)3", "formula": "CoC15H21O6", "covered_by": "Cl*, 8 in the cell, or 5.1 a nm²", "abbreviations": {"acac": "acetylacetonate, C5H7O2"}, "face": "CoSi(100)", "about": "Part of a network of reactions for the thermal atomic layer deposition of CoSi on itself. The slab was cut from the crystal at rev-vdW-DF2's lattice (a = 4.419 Å), and is 7.5 Å thick, with its lowest 50% of atoms held and Co and Si outermost. In rev-vdW-DF2 it had the lowest surface energy, by only 1 to 3%, of 29 endings of 6 low-index faces that aren't polar, each in its smallest cell, at chemical potentials midway between those of the film's equilibria with its two neighbouring solids. In rev-vdW-DF2's tests of this slab with Cl, CO and an adatom, a finer k-mesh than the energies' moved an energy of adsorption by up to 0.008 eV (0.5%), a wider cell (where the site was the same) by 0.005 eV (0.3%), and more held layers by 0.01 eV (0.7%), where the percentages are of those energies' mean size. The clean slab has no moment in rev-vdW-DF2, but r²SCAN+rVV10 has a magnetic state that is 20 meV an atom lower, which isn't used.", "method": "Plane-wave PAW DFT in our DFT code. rev-vdW-DF2 made the structures and vibrations, from starts that learned potentials proposed, and r²SCAN+rVV10, optB88-vdW and RPBE are single points on those structures. optB88-vdW is close kin to rev-vdW-DF2, so their agreement shows little. RPBE has no dispersion, so it binds large fragments too weakly, to the slab and to each other. A star marks what is adsorbed. Energies are electronic, with no zero-point energy unless they say so. PET-MAD ran with D3 dispersion. The slab is Co64Si64, with its lowest 64 atoms held, in a cell of 1.56 nm² by 30 Å, with a dipole correction. Its k-mesh is 2×2 shifted for structures and 2×2 shifted for energies, which are extrapolated from a Gaussian smearing of 0.2 eV. Each energy had a search for lower electronic states. rev-vdW-DF2's also tested for a magnet, and the other methods have spin only where it found one. In a bond or a structure the slab's atoms are marked (s) and the layer's (l), and z is from the slab's highest atom under the layer alone. Atoms count as bonded within 1.22 times the sum of their covalent radii plus 0.1 Å, and hollows of different stacking aren't told apart. Wavenumbers are with the slab held still, so by the reduced mass the stretch of a bond to one of its atoms is too low, by up to about half where that atom is much the lighter. The layer is held still too, so the stretch of a heavy atom's bond to one of its light atoms can be several times too low. The layer's copies are spectators, and whatever the equation names is added to them. Every structure has that same count, which stay whole on the slab but are arranged anew, and its energy is taken against the layer alone, as its own search arranged it, which needn't be the lowest way. What is added can squeeze the spectators into the rest of a small cell, which can cost more than on a wide face at this coverage. Only a metal atom that is added, bare or in a complex, may bond to spectators, and not if one of its ligands is their like. Any other bond to one counts as another species, and so as another step. Whether such a layer would form, or last at a process's temperature, isn't tested here.", "the_layer_alone_in_rev-vdW-DF2": {"copies_by_their_bonds": {"Cl to 1 Co and 1 Si": 8}}, "known_errors": ["Against 9 binding energies of H, O and small molecules on Ru, Rh and Ir, derived from measurements, the mean absolute error was 0.33 eV (29% of the mean size) in rev-vdW-DF2, 0.49 (43%) in r²SCAN+rVV10, 0.33 (29%) in optB88-vdW and 0.29 (25%) in RPBE. In rev-vdW-DF2, all of them were too strong. RPBE's error is mostly that of NH₃ and two alkanes, which it binds too weakly or not at all. In rev-vdW-DF2, 7 differences between them of over 0.2 eV (0.61 on average) were 25% off, and 100% had the right sign. So rev-vdW-DF2 missed our pass mark (0.2 eV and 25%, with differences under 50% off and 85% right in sign). Trends between faces are barely tested. No measured case had a halogen, a precursor or a large ligand, or was on Mo or a compound.", "In all 26 whole reactions that were checked against tabulated enthalpies (of metal halides, carbonyls and RuO₄), all four methods put the way from the gaseous precursor to the film too far uphill, by a mean 1.6 to 1.9 eV a molecule (47% to 57% of the mean size). Their spread doesn't show this error, and how it's shared among the steps is unknown.", "That check is of clean faces. Among spectators only two values were checked, water's binding among O on Ru and CO's barrier to burning among O on Rh (with 0.44 of a layer, against the measured 0.5), and the mean absolute error was 0.18 eV (20% of the mean size) in rev-vdW-DF2, 0.33 (37%) in r²SCAN+rVV10, 0.18 (21%) in optB88-vdW and 0.27 (30%) in RPBE. These are too few for a pass.", "A lower arrangement may exist. A fragment that is no step's reactant has seldom had such a start.", "Of 161 random states and tops on covered faces, a search twice as long from another seed found one lower by over 0.1 eV for 29 (18%), by 1.12 eV at most, and only a higher one for 25. It found one for 1 of the 2 that had none.", "In 14 random cases with no spin in the narrower cells, VASP's r²SCAN+rVV10 gave the saddles' heights over their two ends within 0.008 eV of this program's on average (1.0% of their mean size), and 0.04 eV at worst."], "search": "The learned potential PET-MAD relaxed 56 starts, and then 32 changes to the lowest. The starts brought the free molecule down onto the layer or into a hole in it, or took its poses from the clean face, so a lower form may lie behind a barrier. Another learned potential relaxed the lowest again. DFT relaxed 5 of the proposed structures.", "reaction": "Co(acac)3(g) → Co(acac)3*", "its_energy_eV": {"covered": {"rev-vdW-DF2": -0.69, "r²SCAN+rVV10": -0.73, "optB88-vdW": -0.96, "RPBE": 0.37, "range": "1.33 eV, 193% of their mean size (0.27 eV without RPBE)", "signs": "differ, but only by RPBE's"}, "clean": {"rev-vdW-DF2": -2.16, "r²SCAN+rVV10": -2.54, "optB88-vdW": -2.31, "RPBE": 0.79}}, "rise_from_the_clean_face_eV": {"rev-vdW-DF2": 1.47, "r²SCAN+rVV10": 1.81, "optB88-vdW": 1.36, "RPBE": -0.43, "range": "2.24 eV, 177% of their mean size (0.45 eV without RPBE)", "signs": "differ, but only by RPBE's"}, "in_rev-vdW-DF2": {"bonded": "it lies clear of the slab", "bonded_on_the_clean_face": "C to 1 Co (×2); O to 1 Si; O to 1 Co", "bonds_to_the_slab_Å": "none, and the nearest contact is 3.24 Å", "own_bonds_Å": {"C2–C6": 1.51, "Co1–O7": 1.88, "C6–O7": 1.28, "C6–C8": 1.4, "C8–C10": 1.4, "C10–C11": 1.5, "Co1–O15": 1.88, "C10–O15": 1.28, "C16–C20": 1.5, "Co1–O21": 1.88, "C20–O21": 1.28, "C20–C22": 1.41, "C22–C24": 1.4, "C24–C25": 1.51, "Co1–O29": 1.88, "C24–O29": 1.28, "C30–C34": 1.5, "Co1–O35": 1.88, "C34–O35": 1.28, "C34–C36": 1.4, "C36–C38": 1.4, "C38–C39": 1.51, "Co1–O43": 1.88, "C38–O43": 1.28}, "bader_charge_e": 0.19, "bader_charges_e": {"Co1": 1.46, "C2": 0.02, "C6": 0.75, "O7": -1.05, "C8": -0.05, "C10": 0.75, "C11": 0.02, "O15": -1.05, "C16": 0.02, "C20": 0.76, "O21": -1.04, "C22": -0.05, "C24": 0.75, "C25": 0.02, "O29": -1.05, "C30": 0.01, "C34": 0.75, "O35": -1.04, "C36": -0.05, "C38": 0.75, "C39": 0.02, "O43": -1.05}, "work_function_eV": {"the_layer_alone": 5.61, "with_it": 4.91}, "wavenumbers_cm-1": "13 22 25 28 36 38 42 52 58 65 69 73 85 89 93 103 115 142 159 162 172 191 199 206 226 239 246 260 262 264 271 282 293 372 379 384 427 433 435 458 458 461 542 543 544 623 628 648 652 653 672 677 681 691 756 758 760 933 935 937 938 939 941 1001 1002 1002 1008 1009 1010 1014 1015 1015 1017 1019 1021 1181 1182 1184 1261 1262 1267 1338 1339 1342 1344 1345 1347 1391 1397 1397 1409 1414 1415 1417 1420 1421 1424 1425 1428 1446 1451 1453 1506 1509 1511 1532 1536 1551 2937 2951 2954 2956 2956 2958 3005 3013 3015 3015 3015 3016 3049 3050 3052 3053 3053 3055 3113 3115 3117", "to_the_nearest_spectators_Å": ["H33–Cl(l) 2.84", "H31–Cl(l) 2.87", "H18–Cl(l) 2.92"], "structure_Å": "Co1 0.00 0.00 6.17; C2 4.08 0.54 6.77; H3 4.05 0.47 7.87; H4 4.46 -0.41 6.39; H5 4.76 1.35 6.47; C6 2.69 0.77 6.24; O7 1.81 -0.04 6.70; C8 2.45 1.78 5.30; H9 3.29 2.42 5.02; C10 1.22 2.01 4.66; C11 1.08 3.13 3.67; H12 1.93 3.82 3.71; H13 0.14 3.66 3.85; H14 1.02 2.71 2.65; O15 0.16 1.32 4.84; C16 -3.99 0.54 5.17; H17 -4.21 -0.53 5.06; H18 -3.89 0.95 4.15; H19 -4.81 1.05 5.68; C20 -2.68 0.73 5.89; O21 -1.79 -0.15 5.62; C22 -2.51 1.82 6.75; H23 -3.35 2.49 6.90; C24 -1.34 2.08 7.47; C25 -1.28 3.24 8.43; H26 -0.48 3.93 8.11; H27 -1.01 2.88 9.43; H28 -2.23 3.78 8.48; O29 -0.25 1.40 7.40; C30 0.93 -3.39 3.95; H31 0.43 -3.08 3.03; H32 0.75 -4.46 4.13; H33 2.01 -3.24 3.81; C34 0.46 -2.55 5.11; O35 0.43 -1.29 4.87; C36 0.14 -3.16 6.33; H37 0.19 -4.25 6.39; C38 -0.25 -2.46 7.48; C39 -0.58 -3.22 8.74; H40 0.11 -2.91 9.54; H41 -0.51 -4.30 8.61; H42 -1.60 -2.95 9.07; O43 -0.36 -1.19 7.58; Cl(l) 4.13 -3.31 1.92; Cl(l) -2.20 -3.34 1.91; Cl(l) -5.33 -0.23 1.90"}, "notes": ["Co(acac)3* is bound differently on the clean face (C to 1 Co (×2); O to 1 Si; O to 1 Co), so the two faces' values are of unlike states."], "run_times": ["a search for a fragment's layers with the learned potential PET-MAD (152 atoms): 6,152 s on 16 vCPUs (AMD EPYC).", "anneals by molecular dynamics, and relaxations with a learned potential, and not DFT (136 atoms): 141 s on one shared H100.", "relaxations with a learned potential, and not DFT, 2 runs (136 to 179 atoms): 2 to 4 s each on one shared H100.", "rev-vdW-DF2 relaxation of a slab in our DFT code, 9 runs (136 to 179 atoms): 113 to 3,377 s each on 16 vCPUs (AMD EPYC, Intel Xeon).", "rev-vdW-DF2 single point on a slab in our DFT code, with a search for lower electronic states, 4 runs (136 to 179 atoms): 106 to 4,014 s each on 16 vCPUs (AMD EPYC, Intel Xeon).", "a search for a fragment's poses with the learned potential PET-MAD (171 atoms): 3,131 s on 16 vCPUs (AMD EPYC).", "a search for a fragment's poses among spectators with the learned potential PET-MAD (179 atoms): 1,105 s on 16 vCPUs (AMD EPYC).", "r²SCAN+rVV10 single point on a slab in our DFT code, with a search for lower electronic states, 2 runs (136 to 179 atoms): 252 to 437 s each on 16 vCPUs (AMD EPYC).", "optB88-vdW single point on a slab in our DFT code, with a search for lower electronic states, 2 runs (136 to 179 atoms): 62 to 102 s each on 16 vCPUs (AMD EPYC).", "RPBE single point on a slab in our DFT code, with a search for lower electronic states, 2 runs (136 to 179 atoms): 46 to 107 s each on 16 vCPUs (AMD EPYC).", "rev-vdW-DF2 force constants of an adsorbate by finite differences in our DFT code, 8 runs (179 atoms): 1,396 to 6,266 s each on 16 vCPUs (AMD EPYC, Intel Xeon)."]}